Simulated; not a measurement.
{"formula": "SrNbO2N", "space_group": "P4mm", "property": "spin–orbit splittings at the band edges", "method": {"name": "r²SCAN with spin–orbit coupling", "program": "dft", "known_error": "In our tests on 11 semiconductors with no atom heavier than tellurium, r²SCAN's split-off energies were typically 5% under the measured ones (in Carrier and Wei, arXiv:cond-mat/0403409), while its gaps are usually too narrow, and its spin splittings have had only one test against measurement (Sakano et al., arXiv:1205.3005)."}, "notes": ["The bands, and so the gap, were made self-consistent with spin–orbit coupling, with no atom moved.", "Coordinates of k are in the reciprocal axes of the conventional cell.", "The remaining notes are on the crystal's structure and ground state.", "The gap in r²SCAN is typically 20 to 30% too narrow, by our tests."], "caution": "The crystal's structure or ground state is in some doubt; see the notes after the results.", "structure": {"cell": {"a": 3.934, "c": 4.536}, "sites": [["Sr", "1a", 0, 0, 0], ["Nb", "1b", 0.5, 0.5, 0.4788], ["O", "2c", 0.5, 0, 0.3823], ["N", "1b", 0.5, 0.5, 0.8755]], "relaxed_in": "r²SCAN", "starting_structure": "a calculated one from the Open Quantum Materials Database"}, "values": {"r²SCAN_gap_without_the_coupling_eV": 2.02, "r²SCAN_gap_with_the_coupling_eV": 2.0, "valence_top_at": "near k = (0.5, 0.29, 0)", "conduction_bottom_at": "Γ", "valence_spin_splitting_meV": 25, "conduction_spin_splitting_meV": 0, "conduction_spin_splitting_coefficient_α_eV_Å": "under 0.05"}, "measured": ["Measured on SrNbO2N (alloy, I4/mcm): band gap 1.9 eV (optical absorption edge)."], "ground_state": {"method": "r²SCAN", "program": "dft", "energy_above_hull_meV_per_atom": 23, "magnetic_order": "none"}, "notes_on_the_results": {"notes": ["Without the coupling, neither edge is a threefold level that lies clear of the other bands, so no split-off energy is given.", "Spins at the valence edge: the band's two branches lie 25 meV apart. The edge is a valley away from the k-points at which time reversal makes them meet, so it has no linear coefficient.", "Spins at the conduction edge: the band's two branches lie within 1 meV of each other. Near Γ they have no splitting that is linear in k, or one with a coefficient under 0.05 eV Å. The fit gives about 0.014, which is too small to be resolved here.", "The remaining notes are on the crystal's structure and ground state.", "The crystal lies 23 meV per atom above another structure of this formula, one from OQMD in space group Ima2."]}, "run_times": {"this_property": ["r²SCAN+SOC single point with band energies (5 atoms, 128 k-points, with a search for the band edges over many further k-points): 25 s on 16 vCPUs (Intel Xeon)."]}}